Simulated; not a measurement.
{"formula": "TmOI", "space_group": "P4/nmm", "property": "Bader charges", "method": {"name": "r²SCAN+rVV10, with Bader's analysis of the density", "program": "our DFT code", "known_error": "In our tests on ten compounds of lanthanides with 4f in the core, our DFT code's charge on the lanthanide was 0.03 to 0.08 e higher than VASP's, and no other element's differed by more."}, "notes": ["A Bader charge is not an oxidation state: in a salt it's usually smaller, and in an alloy it also counts how the atoms share the space.", "Our own script averages the atoms' charges, and gives any maximum of the density on a bond between two like atoms of a non-metal or metalloid to those atoms.", "The values leave out spin–orbit coupling.", "The remaining notes are on the crystal's structure and ground state.", "Tm is calculated as trivalent, with its 4f electrons held in the core, so their moment and levels are left out. Its PAW file is pslibrary's, regenerated with an added f projector that was set by agreement with VASP.", "Tm's empty 4f level may really lie below the conduction band, and narrow the gap.", "The gap in r²SCAN+rVV10 is usually too narrow, unless a real 4f level lies inside it.", "With spin–orbit coupling a gap in r²SCAN+rVV10 is usually too narrow, so it needn't be nearer the real one than the gap without.", "The ground state's values with spin–orbit coupling are our DFT code's without it, plus the changes that VASP finds in r²SCAN, since our DFT code can't add it with our PAW files that hold 4f electrons in the core."], "caution": "The crystal's structure or ground state is in some doubt; see the notes after the results.", "structure": {"origin_choice": 2, "cell": {"a": 3.85, "c": 9.156}, "sites": [["Tm", "2c", 0.25, 0.25, 0.1155], ["O", "2a", 0.75, 0.25, 0], ["I", "2c", 0.25, 0.25, 0.6786]], "relaxed_in": "r²SCAN+rVV10", "starting_structure": "a measured one from the Crystallography Open Database"}, "values": {"mean_charges_e": {"Tm": 2.12, "O": -1.41, "I": -0.71}, "mean_basin_volumes_Å3": {"Tm": 13.6, "O": 12.0, "I": 42.3}}, "ground_state": {"method": "r²SCAN+rVV10", "program": "our DFT code", "energy_above_hull_meV_per_atom": 0, "magnetic_order_without_4f_moments": "none"}, "notes_on_the_results": {"notes": ["The remaining notes are on the crystal's structure and ground state.", "Learned potentials relaxed some other structures of this formula and put them higher, and DFT didn't calculate them, so one may still be lower.", "The ground state's band edges weren't searched for again with spin–orbit coupling, so its gap with that may be too wide."]}, "run_times": {"this_property": ["Our DFT code, r²SCAN+rVV10 single point with Bader charges (6 atoms, 294 k-points): 9 s on 4 vCPUs (AMD EPYC)."]}}